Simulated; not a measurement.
{"formula": "MgAg6Ga", "space_group": "P-1", "property": "optical response and colour of a metal", "method": {"name": "r²SCAN", "program": "dft", "known_error": "In our tests on 21 metals, its reflectance near 633 nm missed the measured one by 4 percentage points in the median, but by 19 to 28 in copper, TiN and AuAl₂, and in an earlier test by 38 in VN."}, "notes": ["The spectrum is that of independent particles, without local fields or spin–orbit coupling. The free electrons' damping isn't calculated, but taken as 0.1 eV. The transitions between bands are smeared by 0.1 eV, and their lifetimes, which would smooth peaks and dips, are left out.", "A reflectance is a flat surface's at normal incidence, and the colour is that of its mirror reflection in daylight. They and ε are means over polarisations. The film is free-standing and has that mean ε, and the sunlight is AM1.5G. The sphere is far smaller than the wavelength, and a value for a range is a mean over photon energy.", "r²SCAN puts the filled d bands of Ag too high, so any transitions from them begin too low, in a true metal by some tenths of an eV.", "The lowest plasmon is taken as the first energy at which ε₁ rises through zero with an ε₂ under 2, or under 5 if that zero is sharp. The strongest peak of energy loss can lie far higher."], "caution": "The crystal's structure or ground state is in some doubt; see the notes after the results.", "values": {"unscreened_plasma_energy_of_free_electrons_eV": 6.55, "least_unscreened_plasma_energy_over_polarisations_eV": 6.38, "polarisation_of_plasmon_and_onset": "none, as they are those of the mean ε", "lowest_plasmon_eV": 7.48, "interband_onset_eV": null, "reflectance_percent": {"450 nm": 75, "550 nm": 81, "633 nm": 85, "650 nm": 85}, "permittivity_at_633_nm": {"ε1": -20, "ε2": 8.4}, "interband_ε2": {"0.5 eV": 110, "0.75 eV": 75, "1 eV": 49, "1.25 eV": 28, "1.5 eV": 16, "2 eV": 7.4, "3 eV": 4.1, "5 eV": 3.6}, "plasmonic_quality_−ε1/ε2_at_633_nm": 2.4, "colour_CIELAB": {"L*": 92, "a*": 2, "b*": 5, "C*": 5}, "sunlight_absorbed_by_an_opaque_piece_percent": 17, "daylight_through_a_10_nm_film_percent": 36, "width_of_hyperbolic_range_eV": 0.0, "absorption_of_a_small_sphere_in_water_um2_per_um3": {"400 to 700 nm": 19, "700 to 1350 nm": 1.8}, "mean_interband_ε2_from_800_to_2500_nm": 52}, "structure": {"cell": {"a": 5.19, "b": 5.308, "c": 5.27, "alpha": 93.41, "beta": 94.19, "gamma": 94.37}, "sites": [["Mg", "1a", 0, 0, 0], ["Ag", "2i", 0.0547, 0.7517, 0.4557], ["Ag", "2i", 0.2492, 0.551, 0.9361], ["Ag", "2i", 0.4553, 0.0629, 0.7501], ["Ga", "1h", 0.5, 0.5, 0.5]], "relaxed_in": "r²SCAN", "starting_structure": "a calculated one from the Alexandria database"}, "ground_state": {"method": "r²SCAN", "program": "dft", "energy_above_hull_meV_per_atom": 75, "magnetic_order": "none"}, "notes_on_the_results": {"notes": ["The free electrons' plasma energy is 6.55 eV (6.7 at 47° from a, 6.6 at 45° from a and 6.4 at 36° from b). With the transitions between bands, the lowest plasmon lies at 7.48 eV, where the mean ε₁ rises through zero and ε₂, with the free electrons' part, is 1.8.", "Up to 8 eV, the mean ε₂ of the transitions between bands has a local peak of 4.1 at 4.1 eV. It is already over 1 at 0.3 eV, the lowest energy that is looked at, so no onset is given. A clear window, in which it stays under 1 just above the plasmon, is looked for only where the plasmon lies under 5 eV.", "At 633 nm, depending on the polarisation, the reflectance runs from 82 to 87%, a contrast of 4 points by the unrounded values.", "Between 0.5 and 5 eV, a small sphere of it in water absorbs with its most prominent peak at 3.58 eV, where its cross-section for each volume is 129 μm² per μm³ and ε is −3.5 + 2.7i for the polarisation that absorbs most. The sphere's plasmon needs ε₁ near −3.5 and a small ε₂.", "From 7.44 eV to 7.52 eV, ε₁ is negative for one polarisation and positive for another. But to count as hyperbolic it has to be larger in size than ε₂ in both, and no such range is 0.05 eV wide. Within that stretch it comes nearest at 7.47 eV, where ε is −0.03 + 1.8i at 17° from c and 0.03 + 1.8i at 27° from a.", "The remaining notes are on the crystal's structure and ground state.", "Another structure of this formula, one from Alexandria in space group P4/mmm, lies 53 meV per atom below the crystal."]}, "run_times": {"this_property": ["r²SCAN single point with independent-particle optics (8 atoms, 432 k-points, 114 bands, k·p interpolation between the k-points): 55 s on 16 vCPUs (Intel Xeon)."]}}